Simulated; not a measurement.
{"formula": "AgTe2Se3", "space_group": "I4/mmm", "property": "orbital make-up of the electronic states", "method": {"name": "r²SCAN+rVV10, with Löwdin's projections of the states", "program": "our DFT code", "known_error": "In our tests on 61 crystals, our DFT code and VASP agreed within 0.05 eV on a centre and 1 point on a share nine times in ten, but another choice of orbitals often changes a share by 10 to 60% of itself, and typically moves a centre by 0.1 eV, or by 0.3 for an early metal's d and 0.7 for a metal's p."}, "notes": ["Our DFT code projects the states on free atoms' orbitals, made orthogonal by Löwdin's method, and our own script averages over energy, so counts and shares are approximate.", "A shell's centre is the mean energy of the middle 80% of its filled states, over all its element's atoms, and its marks are the means around their 10% and 90% points. Its count includes its share of the bonds, so a formally empty shell has one too.", "Energies are from the Fermi level, and states are counted down to −12 eV, or −17 for Te 5s, Te 5p and Se 4p. A shell may have gaps between its marks, so its centre is a mean and needn't be a level. Weight in a distant band can pull a mark far out, and the centre too.", "Densities of states are of both spins, and are converged to about 5%, except beside narrow peaks and in dips. Those at the Fermi level are averaged over about 0.1 eV, so beside a steep edge they take in its tail.", "The rest of the states lies in shells that aren't named, such as most elements' outer s, or in no orbital, as between the atoms. Most metals' empty p shells aren't projected on, so their neighbours' counts and shares take in part of that weight.", "These states are calculated without spin–orbit coupling, which would split Se 4p and Te 5p."], "values": {"filled_shells": {"Ag 4d": {"electrons_per_atom": 9.8, "centre_eV": -4.05, "lower_mark_eV": -5.1, "upper_mark_eV": -2.6}, "Te 5s": {"electrons_per_atom": 1.9, "centre_eV": -11.44, "lower_mark_eV": -14.5, "upper_mark_eV": -6.5}, "Te 5p": {"electrons_per_atom": 3.8, "centre_eV": -3.38, "lower_mark_eV": null, "upper_mark_eV": -0.7}, "Se 4p": {"electrons_per_atom": 4.4, "centre_eV": -3.54, "lower_mark_eV": -6.4, "upper_mark_eV": -1.0}}, "states_at_the_fermi_level_per_eV_per_atom": 0.45, "mean_states_per_eV_per_atom_in_ranges_from_the_fermi_level": {"−1.5 to 0 eV": 0.54, "−0.3 to 0 eV": 0.33, "0 to 0.3 eV": 0.5, "0 to 1.5 eV": 0.35}, "shares_at_the_fermi_level_percent": {"Se 4p": 51, "Te 5p": 33, "Ag 4d": 8, "Te 5s": 1, "the rest": 6}, "states_at_the_fermi_level_per_eV_per_atom_of_its_element": {"Ag 4d": 0.22, "Te 5s": 0.018, "Te 5p": 0.45, "Se 4p": 0.46}}, "structure": {"cell": {"a": 4.089, "c": 18.257}, "sites": [["Ag", "2a", 0, 0, 0], ["Te", "4e", 0, 0, 0.3468], ["Se", "2b", 0, 0, 0.5], ["Se", "4e", 0, 0, 0.1463]], "relaxed_in": "r²SCAN+rVV10", "starting_structure": "a calculated one from the Alexandria database"}, "ground_state": {"method": "r²SCAN+rVV10", "program": "our DFT code", "energy_above_hull_meV_per_atom": 44, "magnetic_order": "none"}, "notes_on_the_results": {"notes": ["Part of Te 5p lies far down, among the s bands, which pull its lower mark down to −8.0 eV, so that isn't given as a value.", "Within 1.5 eV of the Fermi level the density of states, per eV and atom and averaged over about 0.1 eV, is highest (0.75) at −1.20 eV. Within 1.5 eV of the Fermi level it is lowest (0.25) at +1.05 eV."]}, "run_times": {"this_property": ["Our DFT code, r²SCAN+rVV10 single point with density of states (6 atoms, 9×9×9 k-mesh, 17×17×17 k-mesh for the density of states): 21 s on 16 vCPUs (AMD EPYC)."]}}